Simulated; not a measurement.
{"formula": "MnTa3(PO4)6", "space_group": "P1", "property": "magnetic ground state among collinear orders", "method": {"name": "r²SCAN+U (U = 1.7 eV on Mn)", "program": "dft", "known_error": "On oxides and halides with a U in our tests, it told rightly whether a magnet has a net moment or is an antiferromagnet in 158 of 184, missed measured ordered moments by 0.3 μB on average, and gave an order to 10 of 11 that really have none. Its competing phases and elements may have used one too. Put on one zero, their energies agreed within 0.13 meV per atom in nine of ten, but about one magnetic run in fifty ended in another state."}, "notes": ["The moments are spins alone, and a site's is that within a sphere whose radius is about 0.4 of its atom's shortest bond.", "The values with spin–orbit coupling rest on a further run, with no atom moved and the spins started along c. All the others leave it out.", "In our tests on oxides, the gap in r²SCAN with a U missed measured ones by 0.5 eV on average, and was about as often too wide as too narrow.", "With a U, an order of the d orbitals can distort a crystal far more than it really does."], "caution": "Some of these results are doubtful; see the notes after them.", "structure": {"cell": {"a": 8.564, "b": 8.609, "c": 8.881, "alpha": 90.75, "beta": 118.04, "gamma": 119.62}, "sites": [["Mn", "1a", 0, 0, 0], ["Ta", "1a", 0.4223, 0.7106, 0.1376], ["Ta", "1a", 0.4279, 0.2131, 0.6456], ["Ta", "1a", 0.994, 0.4969, 0.4938], ["P", "1a", 0.2038, 0.8223, 0.3146], ["P", "1a", 0.2055, 0.8906, 0.823], ["P", "1a", 0.4881, 0.3808, 0.311], ["P", "1a", 0.4964, 0.6107, 0.8161], ["P", "1a", 0.9292, 0.3204, 0.8211], ["P", "1a", 0.93, 0.1045, 0.308], ["O", "1a", 0.0434, 0.8916, 0.8474], ["O", "1a", 0.0459, 0.8399, 0.1591], ["O", "1a", 0.082, 0.6379, 0.3487], ["O", "1a", 0.0854, 0.7288, 0.6521], ["O", "1a", 0.1132, 0.505, 0.9817], ["O", "1a", 0.1255, 0.1358, 0.4805], ["O", "1a", 0.2848, 0.5585, 0.6462], ["O", "1a", 0.3195, 0.2066, 0.1519], ["O", "1a", 0.3431, 0.074, 0.7952], ["O", "1a", 0.3449, 0.9855, 0.4909], ["O", "1a", 0.3618, 0.8647, 0.9824], ["O", "1a", 0.3634, 0.8122, 0.2854], ["O", "1a", 0.4683, 0.5495, 0.2817], ["O", "1a", 0.4676, 0.6095, 0.9753], ["O", "1a", 0.4936, 0.3529, 0.4842], ["O", "1a", 0.5118, 0.442, 0.7907], ["O", "1a", 0.6803, 0.7925, 0.8424], ["O", "1a", 0.7101, 0.4461, 0.3486], ["O", "1a", 0.7178, 0.2771, 0.7951], ["O", "1a", 0.7289, 0.9186, 0.2735], ["O", "1a", 0.9054, 0.2644, 0.3435], ["O", "1a", 0.919, 0.3635, 0.6497], ["O", "1a", 0.9517, 0.1085, 0.1485], ["O", "1a", 0.9535, 0.1617, 0.8423]], "relaxed_in": "r²SCAN+U (U = 1.7 eV on Mn)", "starting_structure": "a guess, made by putting other elements into another crystal's structure, and relaxing or resizing it with learned potentials"}, "values": {"magnetic_order": "ferromagnetic", "kind_of_order_is_decided_in_this_method": false, "net_moment_μB_per_formula_unit": 4.0, "magnetisation_T": 0.098, "site_moments_μB": {"Mn": 3.34}, "with_spin_orbit": {"sizes_of_spin_moments_μB": {"Mn": 3.34}, "net_spin_moment_μB_per_formula_unit": 4.0}, "without_it_on_the_same_k_points": {"sizes_of_spin_moments_μB": {"Mn": 3.34}, "net_spin_moment_μB_per_formula_unit": 4.0}, "list_of_orders": [{"order": "parallel spins", "energy_meV_per_magnetic_atom": 0}, {"order": "spins opposed in all of the Mn–Mn pairs at 8.56 Å, all at 8.61 Å and none at 8.88 Å", "energy_meV_per_magnetic_atom": 0.0}, {"order": "spins opposed in none of the Mn–Mn pairs at 8.56 Å, all at 8.61 Å and all at 8.88 Å", "energy_meV_per_magnetic_atom": 0.0}, {"order": "spins opposed in all of the Mn–Mn pairs at 8.56 Å, none at 8.61 Å and none at 8.88 Å", "energy_meV_per_magnetic_atom": 0.1}]}, "ground_state": {"method": "r²SCAN+U", "program": "dft", "energy_above_hull_meV_per_atom": 0}, "notes_on_the_results": {"notes": ["By their coarse meshes of k-points, the list's energies can be several meV off.", "The crystal's relaxation began in space group R3 with 34 atoms in the primitive cell, and didn't keep that symmetry.", "The magnetic order is undecided, since the lowest states are too close to rank with confidence. One of them has opposed spins and no net moment, and the values are for another. The spins lie 8.6 Å or more apart and hardly couple, so they would be paramagnetic at all but the lowest temperatures.", "This is the lowest state found from eight collinear starts. The list's distances and energies, per Mn, are from rougher runs with fewer k-points, on the structure relaxed from parallel spins. With the full k-points, and relaxed only where that promised a gain, the best other state lies 0.1 meV per Mn higher. The gap depends on the order: in r²SCAN+U and on the same k-points, another state, with opposed spins and no net moment, has a gap that is 0.08 eV wider. The list leaves out further states, from +0.1 up.", "The electrons with a U may settle in several states, and this is the lowest that a search found in this cell. The orbitals with a U have less symmetry than the starting structure, and the atoms were free to follow. A run that starts from free atoms' orbitals, with high parallel spins, ends instead in a metal. That lies 6 meV per atom above the lowest state that a search of the orbitals finds, with both on a starting guess that a learned potential had relaxed and DFT hadn't."]}}